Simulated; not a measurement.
{"step": "CH3C(CH2)(CH3)N* → CH3C(CH3)N* + CH2*", "face": "Mo(321)", "about": "Part of a network of reactions for the thermal atomic layer deposition of Mo on itself. The slab was cut from the crystal at rev-vdW-DF2's lattice (a = 3.149 Å), and is 8.2 Å thick, with its lowest 45% of atoms held. It has narrow (110) terraces, between close-packed steps. In rev-vdW-DF2's tests of this slab with Cl, CO and an adatom, a finer k-mesh than the energies' moved an energy of adsorption by up to 0.02 eV (0.9%), a wider cell (where the site was the same) by 0.010 eV (0.5%), and more held layers by 0.007 eV (0.4%), where the percentages are of those energies' mean size.", "method": "Plane-wave PAW DFT in our DFT code. rev-vdW-DF2 made the structures and vibrations, from starts that learned potentials proposed, and r²SCAN+rVV10, optB88-vdW and RPBE are single points on those structures. optB88-vdW is close kin to rev-vdW-DF2, so their agreement shows little, and RPBE has no dispersion, so it binds large fragments too weakly. A star marks what is adsorbed. Each fragment is alone in its cell on a clean face, where a film that grows is crowded and rough. Energies are electronic, with no zero-point energy unless they say so. The slab is Mo66, with its lowest 30 atoms held, in a cell of 1.11 nm² by 25 Å, with a dipole correction. Its k-mesh is 2×2 shifted for structures and 3×3 for energies, which are extrapolated from a Gaussian smearing of 0.2 eV. Each energy had a search for lower electronic states. rev-vdW-DF2's also tested for a magnet, and the other methods have spin only where it found one. Wavenumbers are with the slab held still, so by the reduced mass the stretch of a bond to one of its atoms is too low, by up to about half where that atom is much the lighter. Reactants and products are each at their lowest found, and apart, from runs that aren't among those timed here. Atoms count as bonded within 1.22 times the sum of their covalent radii plus 0.1 Å, and hollows of different stacking aren't told apart.", "search": "The learned potential PET-MAD began 18 scans and 40 guesses with the bonds half made, and refined the lowest, which it also tried at 24 other places. Another learned potential climbed from 32 copies of the lowest tops. DFT tried 3 of the lowest paths, and a lower one may exist. Moves between sites and conformers are taken to be faster than the step. One calculator jumped between all these structures, which is the likely cause of any warning on its trajectory's energy.", "known_errors": ["Against 15 barriers of small molecules on Ru, Rh, Ir and NiAl, derived from measurements (three are those of functionals that match molecular beams, one of them RPBE), the mean absolute error was 0.41 eV (46% of the mean size) in rev-vdW-DF2, 0.50 (55%) in r²SCAN+rVV10, 0.35 (39%) in optB88-vdW and 0.16 (18%) in RPBE. On average rev-vdW-DF2 put the 7 from the gas 0.56 eV (77%) too low, the 5 splittings on the surface 0.29 eV (31%) too low and the 3 recombinations 0.28 eV (22%) too high. In rev-vdW-DF2, 29 differences between them of over 0.2 eV (0.87 on average) were 58% off, and 86% had the right sign. So rev-vdW-DF2 missed our pass mark (0.2 eV and 25%, with differences under 50% off and 85% right in sign). RPBE met it. Trends between faces are barely tested. No measured case had a halogen, a precursor or a large ligand, or was on Mo or a silicide.", "A random 162 steps were searched again on PET-MAD alone, about three times as hard and from another seed. In rev-vdW-DF2 its top was over 0.1 eV lower (about 14% of a typical barrier) in 24, and that much higher in 11. Only 10 of the lower ones were converged saddles that lead to the products, and those were at most 0.5 eV lower.", "As a test of the program alone, VASP made r²SCAN+rVV10 single points on the same structures for 1099 steps of smaller fragments without spin. Its barriers differed from our DFT code's by a mean 0.004 eV (0.6% of their mean size), and by at most 0.03."], "outcome": "The top is a saddle that was converged on DFT's forces, with a negative curvature along its mode. DFT relaxations from its two sides gave the structures before and after it. Those could stop at 0.05 eV/Å, so either may be a shelf and no true minimum.", "top_above_the_reactants_eV": {"rev-vdW-DF2": 0.84, "r²SCAN+rVV10": 0.8, "optB88-vdW": 0.92, "RPBE": 0.67, "range": "0.25 eV, 31% of their mean size (0.12 eV without RPBE)"}, "reaction_energy_eV": {"rev-vdW-DF2": 0.22, "r²SCAN+rVV10": 0.16, "optB88-vdW": 0.27, "RPBE": 0.05, "range": "0.22 eV, 126% of their mean size (0.11 eV without RPBE)", "signs": "agree"}, "rates": {"about": "By transition-state theory, at kT/h over the highest in free energy of the top and the two sides, with no tunnelling, diffusion or count of equivalent paths. Where two fragments meet, a constant is per site, and is to be multiplied by both coverages. The adsorbate's atoms vibrate harmonically on a rigid slab, with imaginary modes and those under 50 cm⁻¹ raised to that, which understates the entropy of what is loosely bound.", "°C": [200, 300, 400], "forward": {"rev-vdW-DF2_zero_point_change_to_the_top_eV": -0.09, "rev-vdW-DF2_prefactor_over_the_top_at_300_°C_per_s": "2.2e+13", "log10_rate_constant_per_s": {"rev-vdW-DF2": [5.2, 6.7, 7.7], "r²SCAN+rVV10": [5.6, 7.1, 8.1], "optB88-vdW": [4.4, 6.0, 7.2], "RPBE": [7.1, 8.2, 9.1], "range": [2.7, 2.2, 1.9], "range_without_RPBE": [1.2, 1.1, 0.9]}}, "backward": {"rev-vdW-DF2_zero_point_change_to_the_top_eV": 0.06, "rev-vdW-DF2_prefactor_over_the_top_at_300_°C_per_s": "2.4e+12", "log10_rate_constant_per_s": {"rev-vdW-DF2": [5.1, 6.4, 7.3], "r²SCAN+rVV10": [4.9, 6.2, 7.1], "optB88-vdW": [4.8, 6.1, 7.0], "RPBE": [5.2, 6.4, 7.3], "range": [0.4, 0.3, 0.3], "range_without_RPBE": [0.3, 0.3, 0.3]}}}, "in_rev-vdW-DF2": {"apart": {"CH3C(CH2)(CH3)N*": "C to 2 Mo; H to 1 Mo; N to 3 Mo", "CH2*": "C to 3 Mo; H to 1 Mo", "CH3C(CH3)N*": "C to 1 Mo; N to 3 Mo"}, "along_the_path": {"before": {"eV_against_the_top_on_the_structures_mesh": -0.47, "parting_C1–C4_Å": 1.57, "bonded": "C to 2 Mo; H to 1 Mo; C to 1 Mo; N to 3 Mo"}, "top": {"eV_against_the_top_on_the_structures_mesh": 0.0, "parting_C1–C4_Å": 2.11, "bonded": "C to 3 Mo; H to 1 Mo; C to 1 Mo; N to 3 Mo"}, "after": {"eV_against_the_top_on_the_structures_mesh": -0.29, "parting_C1–C4_Å": 3.03, "bonded": "C to 4 Mo; H to 1 Mo; C to 1 Mo; N to 3 Mo"}}, "at_the_top": {"bonds_to_the_slab_Å": {"C1–Mo(s)": [2.19, 2.33, 2.34], "H3–Mo(s)": [2.09], "C4–Mo(s)": [2.46], "N13–Mo(s)": [2.06, 2.13, 2.15]}, "own_bonds_Å": {"C4–C5": 1.51, "C4–C9": 1.52, "C4–N13": 1.39}, "bader_charge_e": -1.43, "bader_charges_e": {"C1": -0.65, "C4": 0.38, "C5": 0.03, "C9": 0.01, "N13": -1.27}, "work_function_eV": {"clean": 4.45, "with_it": 3.8}, "d_band_centre_of_the_bonded_atoms_when_clean_eV": -0.17, "largest_move_of_a_slab_atom_Å": 0.16, "wavenumbers_cm-1": "311i 67 136 176 195 216 236 268 319 360 427 439 501 538 546 701 810 865 915 960 1017 1039 1183 1234 1345 1355 1361 1399 1419 1432 1436 2562 2866 2891 2916 2943 2982 3013 3022", "structure_Å": "C1 0.00 0.00 1.31; H2 0.61 -0.23 2.21; H3 -0.82 -0.78 1.35; C4 -1.30 1.43 2.15; C5 -2.16 0.46 2.94; H6 -2.72 -0.20 2.27; H7 -1.57 -0.13 3.65; H8 -2.90 1.06 3.51; C9 -0.41 2.33 2.98; H10 -1.04 3.09 3.50; H11 0.31 2.90 2.37; H12 0.14 1.76 3.74; N13 -1.94 2.03 1.07; Mo(s) -0.94 -0.64 -0.74; Mo(s) -0.06 1.79 0.05; Mo(s) 1.94 -0.09 0.02; Mo(s) -2.97 1.31 -0.64; Mo(s) -2.06 3.81 0.03"}}, "run_times": ["a search for a fragment's poses with the learned potential PET-MAD (79 atoms): 689 s on 16 vCPUs (Intel Xeon).", "a search for a step's saddles with the learned potential PET-MAD (79 atoms): 905 s on 16 vCPUs (AMD EPYC).", "rev-vdW-DF2 search for a saddle and its ends in our DFT code, with the learned potential PET-MAD choosing the steps (79 atoms): 1,045 s on 16 vCPUs (Intel Xeon).", "rev-vdW-DF2 relaxation of a slab in our DFT code (66 atoms): 29 s on 16 vCPUs (AMD EPYC).", "rev-vdW-DF2 single point on a slab in our DFT code, with a search for lower electronic states, 3 runs (66 to 79 atoms): 16 to 476 s each on 16 vCPUs (AMD EPYC, Intel Xeon).", "r²SCAN+rVV10 single point on a slab in our DFT code, with a search for lower electronic states, 2 runs (66 to 79 atoms): 117 to 199 s each on 16 vCPUs (AMD EPYC).", "optB88-vdW single point on a slab in our DFT code, with a search for lower electronic states, 2 runs (66 to 79 atoms): 36 to 89 s each on 16 vCPUs (AMD EPYC, Intel Xeon).", "RPBE single point on a slab in our DFT code, with a search for lower electronic states, 2 runs (66 to 79 atoms): 34 to 54 s each on 16 vCPUs (AMD EPYC).", "searches for saddles and their ends with a learned potential, and not DFT (79 atoms): 6 s on one shared H100.", "rev-vdW-DF2 force constants of an adsorbate by finite differences in our DFT code, 3 runs (79 atoms): 370 to 495 s each on 16 vCPUs (AMD EPYC)."]}